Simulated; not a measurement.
{"formula": "(NH4)2Fe(C2O4)Cl3·2H2O", "space_group": "P2_1/m", "property": "band gap", "method": {"name": "HSE06, without phonons or spin–orbit coupling", "program": "dft", "known_error": "In our tests on 44 magnetic insulators of 3d metals, HSE06 missed the measured gap, mostly an edge of absorption, by 0.7 eV on average, and was usually too wide."}, "notes": ["Excitations within a partly filled d shell can absorb light far below this gap.", "Coordinates of k are in the reciprocal axes of the conventional cell.", "The remaining notes are on the crystal's structure and ground state.", "r²SCAN+U+rVV10 can choose the wrong magnetic order, or give one to a crystal that really has none."], "caution": "The crystal's structure or ground state is in some doubt; see the notes after the results.", "structure": {"cell": {"a": 8.801, "b": 7.416, "c": 9.122, "beta": 100.65}, "sites": [["N", "2e", 0.1567, 0.25, 0.4097], ["N", "2e", 0.5438, 0.25, 0.0734], ["H", "2e", 0.0662, 0.25, 0.4666], ["H", "2e", 0.2665, 0.25, 0.4789], ["H", "2e", 0.4655, 0.25, 0.6738], ["H", "2e", 0.5472, 0.25, 0.5381], ["H", "2e", 0.4491, 0.25, 0.1233], ["H", "2e", 0.5056, 0.25, 0.9606], ["H", "4f", 0.0654, 0.6407, 0.9009], ["H", "4f", -0.1517, 0.6382, 0.6569], ["H", "4f", 0.3919, 0.6351, 0.8934], ["Fe", "2e", 0.8802, 0.25, 0.8081], ["C", "4f", 0.1944, 0.1457, 0.8165], ["O", "2e", 0.4466, 0.25, 0.5663], ["O", "2e", 0.9439, 0.25, 0.0407], ["O", "4f", 0.062, 0.0718, 0.8133], ["O", "4f", 0.3183, 0.0679, 0.8213], ["Cl", "2e", 0.8355, 0.25, 0.5433], ["Cl", "4f", 0.2856, 0.5125, 0.1769]], "relaxed_in": "r²SCAN+U+rVV10 (U = 2.5 eV on Fe)", "starting_structure": "a measured one from the Crystallography Open Database"}, "values": {"band_gap_eV": 3.53, "gap_type": "direct", "valence_top_at": "zone-boundary point k = (0, 0, 0.5)", "conduction_bottom_at": "zone-boundary point k = (0, 0, 0.5)", "least_direct_gap_eV": 3.53, "sizes_of_the_largest_moments_within_atomic_spheres_μB": {"Fe": 4.04, "Cl": 0.11}}, "ground_state": {"method": "r²SCAN+U+rVV10", "program": "dft", "energy_above_hull_meV_per_atom": 59, "band_gap_eV": 2.55, "magnetic_order": "antiferromagnetic"}, "notes_on_the_results": {"notes": ["The conduction bands are as low at the zone-boundary point k = (0.5, 0.5, −0.5), to within 0.01 eV.", "The remaining notes are on the crystal's structure and ground state.", "The crystal's relaxation moved far from the starting structure."]}, "run_times": {"this_property": ["HSE06 single point with band energies (52 atoms, 18 k-points, bands at 7 k-points, spin-polarised): 81 s on 32 vCPUs (Intel Xeon)."]}}